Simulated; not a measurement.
{"fragment": "BH2", "formula": "BH2", "covered_by": "B*, 22 in the cell, or 21.3 a nm²", "face": "Ir(111)", "about": "Part of a network of reactions for the thermal atomic layer deposition of Ir on itself. The slab was cut from the crystal at rev-vdW-DF2's lattice (a = 3.859 Å), and is 11.1 Å thick, with its lowest 67% of atoms held. In rev-vdW-DF2's tests of this slab with Cl, CO and an adatom, a finer k-mesh than the energies' moved an energy of adsorption by up to 0.02 eV (1.0%), a wider cell (where the site was the same) by 0.05 eV (2.3%), and more held layers by 0.06 eV (2.9%), where the percentages are of those energies' mean size.", "method": "Plane-wave PAW DFT in our DFT code. rev-vdW-DF2 made the structures and vibrations, from starts that learned potentials proposed, and r²SCAN+rVV10, optB88-vdW and RPBE are single points on those structures. optB88-vdW is close kin to rev-vdW-DF2, so their agreement shows little. RPBE has no dispersion, so it binds large fragments too weakly, to the slab and to each other. A star marks what is adsorbed. Energies are electronic, with no zero-point energy unless they say so. PET-MAD ran with D3 dispersion. The slab is Ir96, with its lowest 64 atoms held, in a cell of 1.03 nm² by 27.5 Å, with a dipole correction. Its k-mesh is 2×2 shifted for structures and 3×3 shifted for energies, which are extrapolated from a Gaussian smearing of 0.2 eV. Each energy had a search for lower electronic states. rev-vdW-DF2's also tested for a magnet, and the other methods have spin only where it found one. In a bond or a structure the slab's atoms are marked (s) and the layer's (l), and z is from the slab's highest atom under the layer alone. Atoms count as bonded within 1.22 times the sum of their covalent radii plus 0.1 Å, and hollows of different stacking aren't told apart. Wavenumbers are with the slab held still, so by the reduced mass the stretch of a bond to one of its atoms is too low, by up to about half where that atom is much the lighter. The layer is held still too, so the stretch of a heavy atom's bond to one of its light atoms can be several times too low. The layer serves as the surface. Its atoms stay near their places in the lowest arrangement found in which all touch the slab, and none of the slab's moves by over about 1.8 Å. Each energy is taken against that layer alone. Whatever the equation names is added to the whole layer. Whether such a layer would form, or last at a process's temperature, isn't tested here.", "the_layer_alone_in_rev-vdW-DF2": {"copies_by_their_bonds": {"B to 3 Ir": 10, "B to 2 Ir": 6, "B to 1 Ir": 5, "B to 7 Ir": 1}, "contacts_of_bonding_length_between_copies": {"B–B": 33}, "copies_under_a_slab_atom": 1, "it_rebuilds_the_face": "It moves atoms of the slab by up to about 1.4 Å."}, "known_errors": ["Against 9 binding energies of H, O and small molecules on Ru, Rh and Ir, derived from measurements, the mean absolute error was 0.33 eV (29% of the mean size) in rev-vdW-DF2, 0.49 (43%) in r²SCAN+rVV10, 0.33 (29%) in optB88-vdW and 0.29 (25%) in RPBE. In rev-vdW-DF2, all of them were too strong. RPBE's error is mostly that of NH₃ and two alkanes, which it binds too weakly or not at all. In rev-vdW-DF2, 7 differences between them of over 0.2 eV (0.61 on average) were 25% off, and 100% had the right sign. So rev-vdW-DF2 missed our pass mark (0.2 eV and 25%, with differences under 50% off and 85% right in sign). Trends between faces are barely tested. No measured case had a halogen, a precursor or a large ligand, or was on Mo or a compound.", "That check is of clean faces. Among spectators only two values were checked, water's binding among O on Ru and CO's barrier to burning among O on Rh (with 0.44 of a layer, against the measured 0.5), and the mean absolute error was 0.18 eV (20% of the mean size) in rev-vdW-DF2, 0.33 (37%) in r²SCAN+rVV10, 0.18 (21%) in optB88-vdW and 0.27 (30%) in RPBE. These are too few for a pass.", "A lower arrangement may exist. A fragment that is no step's reactant has seldom had such a start.", "Of 161 random states and tops on covered faces, a search twice as long from another seed found one lower by over 0.1 eV for 29 (18%), by 1.12 eV at most, and only a higher one for 25. It found one for 1 of the 2 that had none.", "In 14 random cases with no spin in the narrower cells, VASP's r²SCAN+rVV10 gave the saddles' heights over their two ends within 0.008 eV of this program's on average (1.0% of their mean size), and 0.04 eV at worst."], "search": "The learned potential PET-MAD relaxed 32 starts, and then 16 changes to the lowest. Another learned potential relaxed the lowest again, with more starts. DFT relaxed 2 of the proposed structures.", "reaction": "BH3(g) → BH2* + 0.5 H2(g)", "its_energy_eV": {"covered": {"rev-vdW-DF2": -2.17, "r²SCAN+rVV10": -2.25, "optB88-vdW": -2.03, "RPBE": -1.85, "range": "0.40 eV, 19% of their mean size (0.22 eV without RPBE)", "signs": "agree"}, "clean": {"rev-vdW-DF2": -2.28, "r²SCAN+rVV10": -2.62, "optB88-vdW": -2.03, "RPBE": -1.75}}, "rise_from_the_clean_face_eV": {"rev-vdW-DF2": 0.11, "r²SCAN+rVV10": 0.37, "optB88-vdW": 0.0, "RPBE": -0.1, "range": "0.47 eV, 324% of their mean size (0.37 eV without RPBE)", "signs": "differ, but only by RPBE's"}, "in_rev-vdW-DF2": {"bonded": "B to 3 B", "bonded_on_the_clean_face": "B to 3 Ir; H to 1 Ir (×2)", "bonds_to_the_slab_Å": {"B1–B(l)": [1.73, 1.83, 1.84]}, "own_bonds_Å": {"B1–H2": 1.21, "B1–H3": 1.21}, "bader_charge_e": 0.22, "bader_charges_e": {"B1": 1.27, "H2": -0.55, "H3": -0.51}, "work_function_eV": {"the_layer_alone": 5.32, "with_it": 5.53}, "structure_Å": "B1 0.00 0.00 1.97; H2 0.07 -0.75 2.92; H3 -0.42 1.12 2.11; B(l) -1.20 -0.60 0.72; B(l) 0.44 -0.68 0.44; B(l) 1.61 0.23 1.13"}, "run_times": ["a search for a fragment's layers with the learned potential PET-MAD (120 atoms): 2,383 s on 16 vCPUs (AMD EPYC).", "anneals by molecular dynamics, and relaxations with a learned potential, and not DFT (118 atoms): 111 s on one shared H100.", "relaxations with a learned potential, and not DFT, 2 runs (118 to 121 atoms): 3 to 17 s each on one shared H100.", "rev-vdW-DF2 relaxation of a slab in our DFT code, 7 runs (118 to 121 atoms): 94 to 590 s each on 16 vCPUs (AMD EPYC, Intel Xeon).", "rev-vdW-DF2 single point on a slab in our DFT code, with a search for lower electronic states, 3 runs (118 to 121 atoms): 88 to 1,172 s each on 16 vCPUs (AMD EPYC, Intel Xeon).", "a search for a fragment's poses with the learned potential PET-MAD (121 atoms): 458 s on 16 vCPUs (Intel Xeon).", "r²SCAN+rVV10 single point on a slab in our DFT code, with a search for lower electronic states, 2 runs (118 to 121 atoms): 285 to 537 s each on 16 vCPUs (AMD EPYC, Intel Xeon).", "optB88-vdW single point on a slab in our DFT code, with a search for lower electronic states, 2 runs (118 to 121 atoms): 72 to 79 s each on 16 vCPUs (AMD EPYC).", "RPBE single point on a slab in our DFT code, with a search for lower electronic states, 2 runs (118 to 121 atoms): 74 to 85 s each on 16 vCPUs (AMD EPYC).", "rev-vdW-DF2 force constants of an adsorbate by finite differences in our DFT code (121 atoms): 724 s on 16 vCPUs (AMD EPYC)."]}